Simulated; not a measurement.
{"formula": "BaSr2LaIn4", "space_group": "R-3m", "property": "relaxed structure and formation energy", "method": {"name": "r²SCAN", "program": "dft", "known_error": "On alloys and other crystals with few anions or none in our tests, it missed measured formation enthalpies by 0.05 eV per atom and volumes by 1.5% on average. Its competing phases and elements may have used any of our builds. Put on one zero, their energies agreed within 0.13 meV per atom in nine of ten, but about one magnetic run in fifty ended in another state."}, "notes": ["A learned potential took the relaxation's first steps, and DFT finished it. No distortion of lower symmetry was looked for, except any that an order of spins or orbitals brings, so the crystal may be unstable against one.", "The hull is built from a list of measured and predicted phases of these elements, in the same method. Most of those were relaxed by a learned potential and then loosely by DFT, which in a few left the potential's cell as it was.", "The states at the Fermi level are averaged over about 0.1 eV.", "A label such as In1 counts that element's sites, in the structure's order.", "Our list of phases has no other structure of this formula, so none was compared."], "structure": {"cell": {"a": 5.76, "c": 28.407}, "sites": [["Ba", "3a", 0, 0, 0], ["Sr", "6c", 0, 0, 0.2508], ["La", "3b", 0, 0, 0.5], ["In", "6c", 0, 0, 0.127], ["In", "6c", 0, 0, 0.3815]], "relaxed_in": "r²SCAN", "before_relaxation": {"source": "a calculated one from the Alexandria database", "space_group": "R-3m", "cell": {"a": 5.777, "c": 28.436}, "sites": [["Ba", "3a", 0, 0, 0], ["Sr", "6c", 0, 0, 0.2506], ["La", "3b", 0, 0, 0.5], ["In", "6c", 0, 0, 0.1275], ["In", "6c", 0, 0, 0.3815]]}}, "values": {"formation_energy_eV_per_atom": -0.548, "energy_above_hull_meV_per_atom": 44, "cohesive_energy_eV_per_atom": 2.94, "band_gap_eV": 0.0, "states_at_fermi_level_per_eV_per_atom": 0.68, "unenhanced_sommerfeld_coefficient_mJ_per_K2_per_mol_of_atoms": 1.6, "density_g_per_cm3": 5.56, "volume_Å3_per_atom": 34.01, "magnetic_order": "none", "dimensions_of_bonding": 3, "is_polar": false, "nearest_neighbours_Å": {"La–In": 3.37, "Sr–In": 3.47, "Ba–In": 3.6}, "neighbours": {"Ba": "8 In (6 at 3.60 and 2 at 3.61 Å) and 6 Sr at 4.07 Å", "Sr": "8 In at 3.47 to 3.71 Å and 3 Ba at 4.07 Å", "La": "8 In (2 at 3.37 and 6 at 3.51 Å) [cube]", "In1": "3 La at 3.51 Å, 4 Sr (1 at 3.52 and 3 at 3.56 Å) and 1 Ba at 3.61 Å", "In2": "1 La at 3.37 Å, 4 Sr (3 at 3.47 and 1 at 3.71 Å) and 3 Ba at 3.60 Å"}, "lowest_mixture_of_other_formulas": [{"formula": "SrIn", "space_group": "Fdd2", "share_of_atoms": 0.5, "formation_energy_eV_per_atom": -0.564, "structure_is_from": "the Materials Project"}, {"formula": "BaIn", "space_group": "Cmcm", "share_of_atoms": 0.25, "formation_energy_eV_per_atom": -0.579, "structure_is_from": "the Materials Project"}, {"formula": "LaIn", "space_group": "I4/mmm", "share_of_atoms": 0.25, "formation_energy_eV_per_atom": -0.66, "structure_is_from": "our own calculations"}], "energy_above_that_mixture_meV_per_atom": 44}, "notes_on_the_results": {"notes": ["The formation energy is relative to bcc Ba, fcc Sr (ferromagnetic in r²SCAN, unlike the real metal; the moments lower that metal by about 8 meV per Sr atom), double hcp La and tetragonal In.", "No moments survive from a start with parallel spins."]}, "run_times": {"relaxation_and_ground_state": ["The learned potential PET-MAD, first guess at the structure, which DFT may not use (8 atoms): 14 s on 4 vCPUs (AMD EPYC).", "r²SCAN single point, 4 runs (8 atoms): from 7 s (108 k-points, light settings) to 18 s (392 k-points) on 4 vCPUs (AMD EPYC), summing to 52 s.", "r²SCAN relaxation (8 atoms, 196 k-points, 5 steps): 11 s on 16 vCPUs (AMD EPYC).", "r²SCAN single point with band energies (8 atoms, 196 k-points, bands at 98 k-points): 11 s on 16 vCPUs (AMD EPYC).", "Together these used 10 vCPU-minutes."]}}